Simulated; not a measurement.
{"formula": "AgMnO3", "space_group": "Im-3", "property": "magnetic ordering temperature, exchange couplings and magnons", "method": {"name": "r²SCAN linear response, with a classical Monte Carlo", "program": "The DFT code and UppASD 6.0.2"}, "notes": ["These values belong to the calculated collinear order, which may well not be the real one, and another order would have others.", "The spins are turned slightly, with all the electrons free to relax, and the energy is mapped on E = −Σ J e·e over pairs of unit vectors, so a positive J favours parallel spins.", "The response leaves out the U with which the crystal was relaxed.", "The model leaves out anisotropy, which can hold a collinear order against a small gain.", "The Curie–Weiss temperature is much rougher than an ordering temperature, and can have the wrong sign where couplings compete.", "A coupling's neighbours are the number of such pairs that an atom of its first site has, on average.", "The remaining notes are on the crystal's structure and ground state.", "r²SCAN+U can choose the wrong magnetic order, or give one to a crystal that really has none."], "caution": "Some of these results are doubtful; see the notes after them.", "structure": {"cell": {"a": 7.454}, "sites": [["Ag", "2a", 0, 0, 0], ["Ag", "6b", 0, 0.5, 0.5], ["Mn", "8c", 0.25, 0.25, 0.25], ["O", "24g", 0, 0.1867, 0.3031]], "relaxed_in": "r²SCAN+U (U = 1.7 eV on Mn)", "starting_structure": "a calculated one from the Open Quantum Materials Database"}, "values": {"curie_temperature_K": null, "mean_field_temperature_K": null, "curie_weiss_temperature_K": -61, "model_keeps_the_order": false, "magnon_bandwidth_meV": null, "mean_spins_with_what_they_induce_μB": {"Mn": 3.37}, "chief_couplings": [{"pair": "Mn–Mn", "distance_Å": 3.73, "neighbours": 6, "J_meV": -0.88}, {"pair": "Mn–Mn", "distance_Å": 5.27, "neighbours": 6, "J_meV": -2.42}, {"pair": "Mn–Mn", "distance_Å": 5.27, "neighbours": 6, "J_meV": -1.52}, {"pair": "Mn–Mn", "distance_Å": 6.46, "neighbours": 6, "J_meV": -3.68}, {"pair": "Mn–Mn", "distance_Å": 6.46, "neighbours": 2, "J_meV": 0.89}, {"pair": "Mn–Mn", "distance_Å": 7.45, "neighbours": 6, "J_meV": 2.95}, {"pair": "Mn–Mn", "distance_Å": 8.33, "neighbours": 12, "J_meV": 0.23}, {"pair": "Mn–Mn", "distance_Å": 8.33, "neighbours": 12, "J_meV": -0.09}, {"pair": "Mn–Mn", "distance_Å": 10.54, "neighbours": 6, "J_meV": -0.35}, {"pair": "Mn–Mn", "distance_Å": 10.54, "neighbours": 6, "J_meV": 0.07}, {"pair": "Mn–Mn", "distance_Å": 11.18, "neighbours": 6, "J_meV": 0.89}, {"pair": "Mn–Mn", "distance_Å": 11.18, "neighbours": 24, "J_meV": 0.03}]}, "ground_state": {"method": "r²SCAN+U", "program": "dft", "energy_above_hull_meV_per_atom": 66, "magnetic_order": "ferromagnetic"}, "notes_on_the_results": {"notes": ["An oxide or a halide without a gap is often a false metal, whose couplings can be far from the real crystal's.", "In this calculation it is a metal.", "All of one atom's couplings add up to: Mn −15.7 meV. The model fades them out between 12 and 24 Å, and each sum is of the faded ones, though the chief couplings are given whole. Couplings that aren't listed change these sums markedly.", "Cooled in UppASD, the model ends in another collinear order, 29 meV per spin below this order. In that state the Mn–Mn pairs at 5.27 Å that are parallel in this order have a mean cosine of −0.33, and the Mn–Mn pairs at 6.46 Å that are parallel in this order have a mean cosine of −1.00.", "In a classical Monte Carlo (UppASD) the cooled state orders at 133 K, against 164 K in mean field. Since that state isn't the collinear order that was calculated, neither of its temperatures is given as a value. Couplings from small turns may not hold so far from the calculated order, so they suggest only that turning some spins would lower it.", "The response is on a k-mesh of 512 points, with a smearing of 0.1 eV.", "A metal's distant couplings converge slowly. In our test on 142 metals of up to 16 atoms, by the force theorem, a k-mesh 1.5 times as fine, with the couplings faded out by 36 Å, changed the mean-field temperature by a median 1%. It changed those stiffnesses and magnon speeds that we would give as values by a median 3%, and one in ten by over 14%, and it reversed the order's stability against small turns in 9 of the metals.", "The remaining notes are on the crystal's structure and ground state.", "Another structure of this formula, one from the Materials Project in space group R-3, lies 9 meV per atom below the crystal.", "The crystal comes out as a metal with its U, which suits insulators: a U favours moments, and an order of charges or orbitals that would open a gap can be missed."]}, "run_times": {"this_property": ["r²SCAN single point (20 atoms, 5×5×5 k-mesh, spin-polarised, light settings): 21 s on 4 vCPUs (AMD EPYC).", "r²SCAN single point with exchange couplings (20 atoms, 8×8×8 k-mesh, spin-polarised): 7.2 min on 16 vCPUs (Intel Xeon).", "UppASD, classical Heisenberg Monte Carlo temperature scan with the model's ground state (4 spins and 2,280 couplings per cell, supercells of some thousands of spins): 7.7 min on 2 vCPUs (AMD EPYC).", "Together these used 2.2 vCPU-hours."]}}